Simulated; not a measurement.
{"formula": "FeAl2", "space_group": "Fddd", "property": "surface energy and band edges", "of": {"face": "(0 0 1)", "termination": "FeAl2, with FeAl2 at 2.15 Å beneath it as cut"}, "method": {"name": "r²SCAN on a slab, with HSE06 for the band edges that are marked so", "program": "dft", "known_error": "Magnets with a gap are untested, and on ten faces of other crystals ionisation energies were on average 0.8 eV too low in r²SCAN and 0.4 eV off in HSE06, and up to 1.7 and 1.1 too low."}, "notes": ["The slab was started in the crystal's magnetic order, and no other was tried at the face.", "The band edges given are the crystal's own.", "The surface stress is rough: in our test on one face of a metal, it went from 0.8 to 1.9 N/m with the mesh and the thickness.", "The moments are sizes, for each element's outermost atoms, however deep those lie. Each is within a sphere whose radius is about 0.4 of its atom's shortest bond, so a change in that bond at the face changes the value by that alone.", "The cut breaks 22.0 Fe–Al (2.52 Å) and 11.0 Al–Al (2.56 Å) bonds per nm², for the two new faces together.", "The slab's atoms weren't shaken in DFT, so any distortion that orders the orbitals at the face may have been missed. In our tests with a U on six faces whose ions have a choice of orbitals, shaking lowered two surface energies, by 12 and 23%.", "The slab is bare and stoichiometric. A learned potential (PET-OMat) chose its cut and starting positions, from which r²SCAN relaxed it, with its middle held. A reconstruction may have been missed.", "The remaining notes are on the crystal's structure and ground state.", "r²SCAN puts the magnetic metals Cr, Fe and Co too low in energy beside many of their compounds, so one that has been made can seem unstable, most of all where that element is among its competing phases.", "In an intermetallic compound, boride, carbide or silicide of a transition metal, the gap in r²SCAN can be too wide as well as too narrow.", "r²SCAN can choose the wrong magnetic order, or give one to a crystal that really has none."], "caution": "Some of these results are doubtful; see the notes after them.", "values": {"surface_energy_J_per_m2": 1.63, "ionisation_energy_eV": 4.55, "electron_affinity_eV": 4.14, "ionisation_energy_hse06_eV": 4.42, "electron_affinity_hse06_eV": 4.08, "work_function_eV": 4.43, "gap_at_face_eV": 0.0, "tensile_surface_stress_averaged_over_directions_N_per_m": 2.1, "outer_atoms_move_out_from_slab_middle_A": {"Fe": -0.02, "Al": 0.13}, "moment_within_spheres_of_topmost_atoms_μB": {"Fe": 2.42}, "their_moment_within_spheres_in_the_crystal_μB": {"Fe": 1.67}}, "structure": {"origin_choice": 2, "cell": {"a": 4.653, "b": 7.807, "c": 8.612}, "sites": [["Fe", "8a", 0.125, 0.125, 0.125], ["Al", "16f", 0.125, 0.4511, 0.125]], "relaxed_in": "r²SCAN", "starting_structure": "a calculated one from the Alexandria database", "slab": {"atoms": 36, "thickness_A": 25.8, "surface_cell": {"a": 4.54, "b": 4.54, "gamma": 118.4}}}, "ground_state": {"method": "r²SCAN", "program": "dft", "energy_above_hull_meV_per_atom": 31, "magnetic_order": "antiferromagnetic"}, "notes_on_the_results": {"notes": ["The slab has no gap. That may be because its faces have states of their own, but also because its d or f electrons have filled other orbitals than in the crystal, so all its values are doubtful.", "HSE06 was run on a mesh that is coarse for a slab with no gap, so its band edges are less sure.", "The remaining notes are on the crystal's structure and ground state.", "The crystal lies 31 meV per atom above another structure of this formula, one built by analogy with a form of RuAl₂, in space group I4/mmm."]}, "run_times": {"this_property": ["The learned potential PET-OMat, first guess at the structure, which DFT may not use (6 atoms): 8 s on 4 vCPUs (AMD EPYC).", "The learned potential PET-OMat, screening and relaxations of candidate slabs, 3 runs (at most 96 atoms): from 42 s (1 face) to 2.2 min (13 faces) on 16 vCPUs (AMD EPYC), summing to 3.8 min.", "r²SCAN relaxation in a fixed cell, 9 runs (spin-polarised, cell with vacuum): from 32 s (24 atoms, 25 k-points, 5 steps) to 3.1 min (36 atoms, 64 k-points, 3 steps) on 16 vCPUs, summing to 13 min.", "r²SCAN single point, 12 runs (spin-polarised): from 14 s (6 atoms, 2,304 k-points) to 4.0 min (36 atoms, 144 k-points, cell with vacuum) on 16 vCPUs, summing to 17 min.", "HSE06 single point with band energies (6 atoms, 105 k-points, bands at 4 k-points, spin-polarised): 31 s on 16 vCPUs (Intel Xeon).", "HSE06 single point (6 atoms, 105 k-points, spin-polarised): 37 s on 16 vCPUs (AMD EPYC).", "r²SCAN single point with band energies, 2 runs (6 atoms, bands at 1 k-point, spin-polarised): 6 s (105 k-points) and 9 s (256 k-points) on 4 vCPUs (Intel Xeon).", "HSE06 single point, 3 runs (24 atoms, 25 k-points, spin-polarised, cell with vacuum): 3.1 to 6.7 min each on 16 vCPUs, summing to 13 min.", "Together these used 13 vCPU-hours.", "These runs were for 3 cuts of its faces together."]}}